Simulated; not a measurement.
{"formula": "ScTi2AuN", "space_group": "P4/mmm", "property": "Bader charges", "method": {"name": "r²SCAN, with Bader's analysis of the density", "program": "our DFT code", "known_error": "In our tests on over 100 crystals, our DFT code's and VASP's mean charges of an element differed by 0.01 e in the median, and by about 0.3 e at most, in perchlorates, where our DFT code's match a calculation with all the electrons."}, "notes": ["A Bader charge is not an oxidation state: in a salt it's usually smaller, and in an alloy it also counts how the atoms share the space.", "Our own script averages the atoms' charges, and gives any maximum of the density on a bond between two like atoms of a non-metal or metalloid to those atoms.", "Electrons between the atoms, as in an electride, count as an atom's unless the density has a maximum there.", "The values leave out spin–orbit coupling."], "caution": "The crystal's structure or ground state is in some doubt; see the notes after the results.", "structure": {"cell": {"a": 4.127, "c": 4.353}, "sites": [["Sc", "1a", 0, 0, 0], ["Ti", "2e", 0, 0.5, 0.5], ["Au", "1c", 0.5, 0.5, 0], ["N", "1b", 0, 0, 0.5]], "relaxed_in": "r²SCAN", "starting_structure": "a calculated one from the Alexandria database"}, "values": {"mean_charges_e": {"Sc": 1.63, "Ti": 1.44, "Au": -2.5, "N": -2.01}, "mean_basin_volumes_Å3": {"Sc": 9.9, "Ti": 10.6, "Au": 30.9, "N": 12.1}}, "ground_state": {"method": "r²SCAN", "program": "our DFT code", "energy_above_hull_meV_per_atom": 35, "magnetic_order": "antiferromagnetic", "kind_of_order_is_decided_in_this_method": false}, "notes_on_the_results": {"notes": ["The remaining notes are on the crystal's structure and ground state.", "The magnetic order is undecided, since the lowest states are too close to rank with confidence. Only some starts reach its moments, and DFT often gives such a metal moments that the real one lacks, so this one's may not be real.", "In its magnetic order, a distortion strains the crystal by up to 0.4%, which is averaged out in the structure that is given."]}, "run_times": {"this_property": ["Our DFT code, r²SCAN single point with Bader charges (10 atoms, 576 k-points, spin-polarised): 45 s on 16 vCPUs (AMD EPYC)."]}}